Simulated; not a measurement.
{"property": "core-level binding energies and their shifts (XPS)", "surface": "bare GaN(10-10)", "species": "AcOH (acetic acid), adsorbed whole. 1 of its O is bonded to 1 Ga of the surface; 1 of its C is bonded to 1 N of the surface. It donates 1 hydrogen bond.", "structure_from": "r²SCAN+rVV10 in our DFT code relaxed it, after a search with a learned potential. It's the lowest structure found in which the adsorbate stays whole, but the search also met a lower product of a reaction. In that functional it lies at -1.63 eV from the clean slab and the free adsorbate.", "series": ["Core levels after adsorption of AcOH on the bare nonpolar faces of hexagonal semiconductors, changing the compound", "Core levels after adsorption of AcOH on GaN(10-10), changing how the surface is ended"], "slab": "The slab was cut from the bulk crystal, with 4 bilayers and a bare, relaxed back. The lowest 2 are held. Here its cell has 48 Ga, 48 N, 2 C, 2 O and 4 H in all, on 0.99 nm², which makes 1.01 of the added species per nm².", "definition": "A binding energy is the energy that takes one electron out of that atom's core shell, with the other electrons relaxed and the nuclei held, as in the main line of an X-ray photoelectron spectrum (XPS). It counts from the clean face's vacuum level, with the substrate's own lines held where they are on the clean face, as spectra are aligned in practice. A measured spectrum counts from the sample's Fermi level, and so lies several eV lower, so it's the distances between the lines here, the substrate's included, that compare with one. A shift is this line less the other, so that a positive one is a higher binding energy. Its initial-state part is the change in the depth of the shell's Kohn–Sham level without a hole, and its final-state part is the rest, which is negative where the hole is better screened. Satellites, multiplets and vibrations are left out.", "method": "Plane-wave PAW DFT in VASP 6.6.1, in r²SCAN, HSE06 and PBEsol, all on that one structure, with a cutoff of 450 eV, real-space projectors, Gaussian smearing of 0.05 eV, the Γ point, and the Coulomb kernel cut off across the vacuum. The PAW files are Ga_d, N_GW, C, O and H. Each energy is the difference of two self-consistent total energies, with and without the hole (ΔSCF). The hole is spherical and has no spin, and the rest of the core is frozen. The runs have no spin. The electron leaves the slab. Our own classical correction turns the thin slab, with a hole in every cell, into a thick solid with one hole. It treats the hole as a charge in a layered dielectric (after Komsa and Pasquarello, Phys. Rev. Lett. 110, 095505, 2013), whose permittivity is the slab's own answer to a field in r²SCAN. With a hole the bands' fillings are held, with few or no empty bands, so VASP's warnings of too few bands and of their order are expected. The energy is minimised until a step gains under 3 meV, or for at most 16 steps (twice, if those still gain over 30), in PBEsol from the ground state's orbitals, and then in each other functional from the last one's. That aims at the state which grows out of the ground state, though where the hole pulls an empty level down, electrons can drift into it. Charges are Bader's, from critic2, and count the hole's own. They're only a rough guide to a shift, since a hole makes its atom's basin swell, and the border between two atoms of one element moves easily. So a species' gain of Bader electrons overstates what the hole draws from the slab, most of all where its atom is bonded to the surface. A bond here is a distance within about 0.4 Å of the sum of two covalent radii.", "scale": "The calculation gives only differences, so each functional is made to match one measured line of each element, which no shift depends on: O 1s at 539.9 eV in H2O gas (as given by Ozaki et al., 2016); C 1s at 290.84 eV in CH4 gas (as given by Wang and Chong, 2025); Ga 2p3/2 at 1116.4 eV from the Fermi level in gallium (as given by the X-Ray Data Booklet), with HSE06 made to match r²SCAN on GaMe3 gas instead; N 1s at 405.52 eV in NH3 gas (as given by Jana and Herbert, 2023). ", "known_errors": "Our lab check was on OH, water and small molecules on oxides, half of them on TiO₂. r²SCAN missed 14 measured shifts between two lines of one element in one sample by 0.30 eV on average, or 11% of their mean size (HSE06 by 0.31 eV and PBEsol by 0.29 eV), and by 1.1 at most, and had the right sign in 14 of the 14 of 0.2 eV or more. It missed 4 distances between lines of unlike elements by 0.34 eV on average, or 0.16% (HSE06 by 0.26 eV and PBEsol by 0.53 eV), and by 0.5 at most. That met our own marks. It had no case like this one, with such a species on this sort of substrate, so these values' errors may be larger. The scale of Ga is set in a metallic crystal, and carries over to other materials less well. On such scales r²SCAN's binding energies of gases were off from measurements by -0.1 to +0.1 eV for Sn, -1.2 to -0.3 eV for Ti, -1.1 to -0.3 eV for Cr, +0.3 to +0.4 eV for Fe and +0.2 to +0.9 eV for Co (at most 0.3%), and no other element was tested. A distance between such a line and another element's has that error too, and shifts between like compounds should be surer. On the molecules by which we chose the PAW files, r²SCAN's shifts differed on average from those of all-electron PySCF, whose whole core relaxes, by 0.03 eV for O (2%; 8 molecules; 0.05 eV in the final-state part alone), 0.05 eV for C (1%; 10 molecules; 0.03 eV in the final-state part alone), 0.04 eV for Ga (2%; 4 molecules; 0.29 eV in the final-state part alone) and 0.04 eV for N (1%; 8 molecules; 0.02 eV in the final-state part alone). In tests on a few insulators and semiconductors, a line moved by 0.03 eV on average and 0.16 at most with the holes twice as far apart, at the same coverage (21 holes, in PBEsol); by 0.03 eV on average and 0.10 at most with a thicker slab (9 holes, in PBEsol); by 0.01 eV on average and 0.08 at most with a finer k-mesh (15 holes, in PBEsol); by 0.03 eV on average and 0.13 at most with a cutoff of 600 eV and exact projectors (9 holes, in r²SCAN). Between our thin slabs of one compound, the distance of the substrate's own lines from each other varies by up to about 0.4 eV (0.7 in SrTiO₃). No shift of a surface species from a free molecule was checked against measurements, and such a one also has the error of the face's vacuum level. The lines are for this coverage, and include the field of the species in the other cells. In three PBEsol tests outside metals, a quarter of the coverage moved a line by 0.14 to 0.37 eV, or 14 to 27% of the species' change to the vacuum level. A line also depends on its structure: bonds 0.02 Å shorter moved one molecule's Hf 4f by 0.22 eV.", "substrate": {"about": "Its own lines are of a hole on one atom near the clean slab's middle, which is only 5 Å under its outermost atoms, moved by their initial-state shifts to the mean of that element's atoms there.", "binding_energy_eV": {"Ga 2p3/2": {"r²SCAN": 1121.56, "HSE06": 1121.52, "PBEsol": 1121.49}, "N 1s": {"r²SCAN": 401.79, "HSE06": 401.79, "PBEsol": 402.08}}, "electronic_permittivity_in_the_slab's_middle_in_r²SCAN": 5.9, "change_of_the_vacuum_level_from_the_clean_face's_in_r²SCAN_eV": 0.59}, "lines": [{"line": "O 1s", "atom": "O1", "which_is": "O in AcOH, bonded to C, and to Ga of the surface", "atoms_like_it_with_itself": 1, "bond_lengths_ang": {"C": [1.41], "surface Ga": [1.85]}, "height_over_the_clean_face's_outermost_heavy_atom_ang": 1.7, "binding_energy_eV": {"r²SCAN": 535.19, "HSE06": 535.13, "PBEsol": 535.36}, "shifts": [{"from": "free AcOH's O bonded to C", "eV": {"HSE06": -3.07, "PBEsol": -2.9}, "initial-state_part_in_r²SCAN_eV": -0.59, "final-state_part_in_r²SCAN_eV": -2.4}], "in_r²SCAN": {"bader_charge_without_and_with_the_hole_e": [-1.18, -0.69], "species'_gain_of_bader_electrons_with_the_hole": 0.38, "correction_for_the_hole's_images_already_included_eV": 3.35}}, {"line": "C 1s", "atom": "C2", "which_is": "C in AcOH, bonded to 2 O and C, and to N of the surface", "atoms_like_it_with_itself": 1, "bond_lengths_ang": {"O": [1.4, 1.41], "C": [1.52], "surface N": [1.54]}, "height_over_the_clean_face's_outermost_heavy_atom_ang": 1.5, "binding_energy_eV": {"r²SCAN": 292.63, "HSE06": 292.7, "PBEsol": 292.66}, "shifts": [{"from": "free AcOH's C bonded to 2 O and C", "eV": {"r²SCAN": -2.63, "HSE06": -2.77, "PBEsol": -2.5}, "initial-state_part_in_r²SCAN_eV": -0.16, "final-state_part_in_r²SCAN_eV": -2.47}], "in_r²SCAN": {"bader_charge_without_and_with_the_hole_e": [1.34, 0.23], "species'_gain_of_bader_electrons_with_the_hole": 0.64, "correction_for_the_hole's_images_already_included_eV": 3.37}}, {"line": "O 1s", "atom": "O3", "which_is": "O in AcOH, bonded to H and C", "atoms_like_it_with_itself": 1, "bond_lengths_ang": {"H": [0.98], "C": [1.4]}, "hydrogen_bonds": ["donated to N, 1.91 Å from the H"], "height_over_the_clean_face's_outermost_heavy_atom_ang": 1.9, "binding_energy_eV": {"r²SCAN": 536.44, "HSE06": 536.39, "PBEsol": 536.51}, "shifts": [{"from": "free AcOH's O bonded to H and C", "eV": {"r²SCAN": -3.69, "HSE06": -3.76, "PBEsol": -3.63}, "initial-state_part_in_r²SCAN_eV": -1.62, "final-state_part_in_r²SCAN_eV": -2.07}], "in_r²SCAN": {"bader_charge_without_and_with_the_hole_e": [-1.27, -0.78], "species'_gain_of_bader_electrons_with_the_hole": 0.32, "correction_for_the_hole's_images_already_included_eV": 3.4}}, {"line": "C 1s", "atom": "C4", "which_is": "C in AcOH, bonded to 3 H and C", "atoms_like_it_with_itself": 1, "bond_lengths_ang": {"H": [1.09, 1.09, 1.1], "C": [1.52]}, "height_over_the_clean_face's_outermost_heavy_atom_ang": 2.3, "binding_energy_eV": {"r²SCAN": 288.92, "HSE06": 288.89, "PBEsol": 288.94}, "shifts": [{"from": "free AcOH's C bonded to 3 H and C", "eV": {"r²SCAN": -2.66, "HSE06": -2.71, "PBEsol": -2.62}, "initial-state_part_in_r²SCAN_eV": -0.93, "final-state_part_in_r²SCAN_eV": -1.73}], "in_r²SCAN": {"bader_charge_without_and_with_the_hole_e": [0.02, -1.12], "species'_gain_of_bader_electrons_with_the_hole": 0.25, "correction_for_the_hole's_images_already_included_eV": 3.56}}, {"line": "Ga 2p3/2", "atom": "Ga5", "which_is": "surface Ga bonded to 3 N, and to O of the species", "atoms_like_it_with_itself": 1, "bond_lengths_ang": {"N": [1.92, 1.93, 1.98], "species O": [1.85]}, "height_over_the_clean_face's_outermost_heavy_atom_ang": 0.0, "binding_energy_eV": {"r²SCAN": 1121.9, "HSE06": 1121.91, "PBEsol": 1121.79}, "shifts": [{"from": "the substrate's own line", "eV": {"r²SCAN": 0.34, "HSE06": 0.39, "PBEsol": 0.3}, "initial-state_part_in_r²SCAN_eV": 0.01, "final-state_part_in_r²SCAN_eV": 0.33}], "in_r²SCAN": {"bader_charge_without_and_with_the_hole_e": [1.68, 2.0], "correction_for_the_hole's_images_already_included_eV": 3.11}}, {"line": "N 1s", "atom": "N6", "which_is": "surface N bonded to 3 Ga, and to C of the species", "atoms_like_it_with_itself": 1, "bond_lengths_ang": {"Ga": [1.91, 1.92, 1.98], "species C": [1.54]}, "height_over_the_clean_face's_outermost_heavy_atom_ang": 0.0, "binding_energy_eV": {"r²SCAN": 401.93, "HSE06": 401.95, "PBEsol": 402.22}, "shifts": [{"from": "the substrate's own line", "eV": {"r²SCAN": 0.14, "HSE06": 0.16, "PBEsol": 0.14}, "initial-state_part_in_r²SCAN_eV": -0.3, "final-state_part_in_r²SCAN_eV": 0.44}], "in_r²SCAN": {"bader_charge_without_and_with_the_hole_e": [-1.43, -1.25], "correction_for_the_hole's_images_already_included_eV": 3.15}}], "agreement_of_the_functionals": {"shifts_whose_sign_they_agree_on": 6, "shifts_whose_sign_they_disagree_on": 0, "their_mean_span": "0.13 eV, or 6% of the shifts' mean size"}, "clean_face's_top_atoms'_binding_energies_in_r²SCAN_eV": ["N bonded to 3 Ga, 0.0 Å deep: 400.98", "Ga bonded to 3 N, 0.3 Å deep: 1122.21", "Ga bonded to 4 N, 0.8 Å deep: 1121.22", "N bonded to 4 Ga, 0.9 Å deep: 402.21"], "structure": {"about": "In Å, with z along the outward normal. The atoms with lines are numbered, and the rest of the species and the slab's nearest atoms follow.", "cell_ang": [[10.845, 0.0, 0.0], [-4.937, 9.095, 0.0], [0.0, 0.0, 23.0]], "atoms": ["O1 0.00 0.00 0.00", "C2 -0.78 1.15 -0.23", "O3 -0.14 2.32 0.18", "C4 -2.08 1.11 0.55", "Ga5 0.00 -0.58 -1.76", "N6 -0.96 1.15 -1.76", "H -1.83 1.07 1.61", "H -2.68 0.24 0.28", "H -2.66 2.02 0.38", "H 0.75 2.36 -0.21", "Ga -2.67 0.90 -2.58", "N 1.84 2.60 -1.77", "Ga 0.16 2.44 -2.62", "N 1.69 -0.43 -2.66", "N -1.07 -1.92 -2.61", "N -3.73 -0.42 -1.78", "Ga 2.70 1.01 -2.01", "N -3.57 2.61 -2.64", "N -2.33 0.36 -4.47", "N -0.77 4.13 -2.66", "N 0.44 1.86 -4.49", "Ga -2.31 6.96 -2.56", "Ga -2.55 4.09 -2.00", "Ga 1.37 0.15 -4.52", "Ga -1.39 -1.34 -4.50", "Ga -5.11 5.45 -2.54", "Ga -2.86 -1.99 -2.01", "N -3.41 5.66 -1.77", "Ga 2.95 3.92 -2.55"]}, "run_times": ["the ground state of a slab in VASP, in PBEsol and then r²SCAN and then HSE06, with its answer to a field (104 atoms): 1,468 s on 16 vCPUs (AMD EPYC).", "a core hole of a slab in VASP, in PBEsol and then r²SCAN and then HSE06, 6 runs (104 atoms): 1,014 to 1,584 s each on 16 vCPUs (AMD EPYC, Intel Xeon)."]}